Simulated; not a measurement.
{"formula": "Th2NiB10", "space_group": "Pbam", "property": "orbital make-up of the electronic states", "method": {"name": "r²SCAN, with Löwdin's projections of the states", "program": "our DFT code", "known_error": "In our tests on 61 crystals, our DFT code and VASP agreed within 0.05 eV on a centre and 1 point on a share nine times in ten, but another choice of orbitals often changes a share by 10 to 60% of itself, and typically moves a centre by 0.1 eV, or by 0.3 for an early metal's d and 0.7 for a metal's p."}, "notes": ["Our DFT code projects the states on free atoms' orbitals, made orthogonal by Löwdin's method, and our own script averages over energy, so counts and shares are approximate.", "A shell's centre is the mean energy of the middle 80% of its filled states, over all its element's atoms, and its marks are the means around their 10% and 90% points. Its count includes its share of the bonds, so a formally empty shell has one too.", "Energies are from the Fermi level, and states are counted down to −12 eV, or −17 for Th 6d and B 2p. A shell may have gaps between its marks, so its centre is a mean and needn't be a level. Weight in a distant band can pull a mark far out, and the centre too.", "Densities of states are of both spins, and are converged to about 5%, except beside narrow peaks and in dips. Those at the Fermi level are averaged over about 0.1 eV, so beside a steep edge they take in its tail.", "The rest of the states lies in shells that aren't named, such as most elements' outer s, or in no orbital, as between the atoms. Most metals' empty p shells aren't projected on, so their neighbours' counts and shares take in part of that weight.", "The d shell of Th is wide enough to take in part of the neighbours' states, so its weight in the filled states and at the Fermi level can be too high.", "The f shell of Th is empty in the free atom, so its count is mixed in from other states, and its weight in the filled states and at the Fermi level depends much on the projection.", "These states are calculated without spin–orbit coupling, which would split Th 5f and Th 6d."], "values": {"filled_shells": {"Th 6d": {"electrons_per_atom": 2.2, "centre_eV": -4.56, "lower_mark_eV": -10.0, "upper_mark_eV": -0.8}, "Th 5f": {"electrons_per_atom": 0.7, "centre_eV": -2.47, "lower_mark_eV": -6.6, "upper_mark_eV": -0.2}, "Ni 3d": {"electrons_per_atom": 8.6, "centre_eV": -3.12, "lower_mark_eV": -5.0, "upper_mark_eV": -1.4}, "B 2p": {"electrons_per_atom": 2.4, "centre_eV": -5.36, "lower_mark_eV": -11.0, "upper_mark_eV": -2.0}}, "states_at_the_fermi_level_per_eV_per_atom": 0.27, "mean_states_per_eV_per_atom_in_ranges_from_the_fermi_level": {"−1.5 to 0 eV": 0.2, "−0.3 to 0 eV": 0.24, "0 to 0.3 eV": 0.23, "0 to 1.5 eV": 0.27}, "shares_at_the_fermi_level_percent": {"B 2p": 37, "Th 5f": 22, "Ni 3d": 19, "Th 6d": 17, "the rest": 5}, "states_at_the_fermi_level_per_eV_per_atom_of_its_element": {"Th 6d": 0.31, "Th 5f": 0.38, "Ni 3d": 0.68, "B 2p": 0.13}}, "structure": {"cell": {"a": 5.641, "b": 11.2, "c": 4.178}, "sites": [["Th", "4g", 0.1938, 0.3639, 0], ["Ni", "2b", 0, 0, 0.5], ["B", "4h", 0.0351, 0.1882, 0.5], ["B", "4h", 0.1254, 0.5405, 0.5], ["B", "4h", 0.1534, 0.697, 0.5], ["B", "8i", 0.2005, 0.1135, 0.2001]], "relaxed_in": "r²SCAN", "starting_structure": "a measured one from the Crystallography Open Database"}, "ground_state": {"method": "r²SCAN", "program": "our DFT code", "energy_above_hull_meV_per_atom": 0, "magnetic_order": "none"}, "notes_on_the_results": {"notes": ["Within 1.5 eV of the Fermi level the density of states, per eV and atom and averaged over about 0.1 eV, is highest (0.35) at +1.35 eV. Within 1.5 eV of the Fermi level it is lowest (0.13) at the lower end of that range."]}, "run_times": {"this_property": ["Our DFT code, r²SCAN single point with density of states (26 atoms, 252 k-points, 1,152-point k-mesh for the density of states): 46 s on 16 vCPUs (AMD EPYC)."]}}